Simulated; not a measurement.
{"formula": "NiIn2S4", "space_group": "Imma", "property": "surface energy and band edges", "of": {"face": "(0 0 1)", "terminations": ["In, with 2 S at 1.21 Å beneath it as cut", "Ni2S4, with In at 1.23 Å beneath it as cut"]}, "method": {"name": "r²SCAN on a slab", "program": "dft"}, "notes": ["The cut breaks 7.2 In–S (2.49 to 2.59 Å) and 3.6 Ni–S (2.43 Å) bonds per nm², for the two new faces together.", "The slab's two sides differ, so its energy and stress are their means, and any pair of numbers is in the order of the terminations.", "The slab is bare and stoichiometric. A learned potential (PET-OMat) chose its cut.", "The remaining notes are on the crystal's structure and ground state.", "r²SCAN can choose the wrong magnetic order, or give one to a crystal that really has none."], "caution": "Some of these results are doubtful; see the notes after them.", "structure": {"cell": {"a": 7.426, "b": 7.523, "c": 10.489}, "sites": [["Ni", "4c", 0.25, 0.25, 0.25], ["In", "4a", 0, 0, 0], ["In", "4e", 0, 0.25, 0.6332], ["S", "8h", 0, 0.0349, 0.2458], ["S", "8i", 0.2407, 0.25, 0.018]], "relaxed_in": "r²SCAN", "starting_structure": "a calculated one from the Materials Project", "slab": {"atoms": 56, "thickness_A": 21.0, "surface_cell": {"a": 7.43, "b": 7.52, "gamma": 90.0}}}, "values": {"mean_surface_energy_J_per_m2": null, "ionisation_energy_eV": null, "electron_affinity_eV": null}, "ground_state": {"method": "r²SCAN", "program": "dft", "energy_above_hull_meV_per_atom": 0, "magnetic_order": "antiferromagnetic"}, "notes_on_the_results": {"notes": ["As cut, the slab has an electric field inside, from a polar cut or from charge that passes between its sides, and it wasn't relaxed. Another termination of this face needn't have one. Such a field tilts a slab's levels, and makes its energy depend on its thickness. So its figures are unreliable, and none is given as a value.", "The remaining notes are on the crystal's structure and ground state.", "Without a U, the gap in r²SCAN of a compound with moments on an open d shell can be several times too narrow."], "on_the_method": {"known_error": "None applies, since it gives no value."}}, "run_times": {"this_property": ["The learned potential PET-OMat, first guess at the structure, which DFT may not use (28 atoms): 13 s on 4 vCPUs (AMD EPYC).", "The learned potential PET-OMat, screening and relaxations of candidate slabs, 4 runs: from 80 s (at most 96 atoms, 1 face) to 8.0 min (at most 200 atoms, 5 faces) on 16 vCPUs (AMD EPYC), summing to 14 min.", "r²SCAN relaxation in a fixed cell, 11 runs (spin-polarised, cell with vacuum): from 54 s (56 atoms, 6 k-points, 5 steps) to 22 min (112 atoms, 15 k-points, 7 steps) on 16 vCPUs (Intel Xeon), summing to 69 min.", "r²SCAN single point, 22 runs (spin-polarised): from 11 s (28 atoms, 3×3×3 k-mesh) to 12 min (112 atoms, 6 k-points, cell with vacuum) on 16 vCPUs, summing to 60 min.", "r²SCAN single point, 2 runs (112 atoms, 32 k-points, spin-polarised, cell with vacuum): 9.9 to 10 min each on 32 vCPUs.", "r²SCAN single point with band energies, 3 runs (84 atoms, spin-polarised, cell with vacuum): from 6.9 min (9 k-points, bands at 12 k-points) to 13 min (40 k-points, bands at 17 k-points) on 16 vCPUs (Intel Xeon), summing to 31 min.", "r²SCAN single point with band energies (28 atoms, 18 k-points, bands at 1 k-point, spin-polarised): 16 s on 4 vCPUs (AMD EPYC).", "HSE06 single point with band energies (28 atoms, 18 k-points, bands at 4 k-points, spin-polarised): 60 s on 32 vCPUs (Intel Xeon).", "HSE06 single point, 4 runs (56 atoms, spin-polarised, cell with vacuum): from 9.9 min (4 k-points) to 32 min (6 k-points) on 16 vCPUs (Intel Xeon), summing to 81 min.", "Together these used 79 vCPU-hours.", "These runs were for 5 cuts of its faces together."]}}